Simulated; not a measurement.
{"formula": "RbCeON", "space_group": "R3m", "property": "orbital make-up of the electronic states", "method": {"name": "r²SCAN, with Löwdin's projections of the states", "program": "our DFT code", "known_error": "In our tests on 61 crystals, our DFT code and VASP agreed within 0.05 eV on a centre and 1 point on a share nine times in ten, but another choice of orbitals often changes a share by 10 to 60% of itself, and typically moves a centre by 0.1 eV, or by 0.3 for an early metal's d and 0.7 for a metal's p."}, "notes": ["Our DFT code projects the states on free atoms' orbitals, made orthogonal by Löwdin's method, and our own script averages over energy, so counts and shares are approximate.", "A shell's centre is the mean energy of the middle 80% of its filled states, over all its element's atoms, and its marks are the means around their 10% and 90% points. Its count includes its share of the bonds, so a formally empty shell has one too.", "What a shell has below the lowest energy that is counted, as in the 2s bands of N, O and F, is left out, so its count can be short.", "Energies are from the valence-band top, and states are counted down to −12 eV, or −17 for Rb 4p. A shell may have gaps between its marks, so its centre is a mean and needn't be a level. Weight in a distant band can pull a mark far out, and the centre too.", "The shares of the highest filled and the lowest empty state are means over any states that are degenerate with them. Those within 0.3 eV can differ, since a flatter band nearby can outweigh that state.", "The rest of the states lies in shells that aren't named, such as most elements' outer s, or in no orbital, as between the atoms. Most metals' empty p shells aren't projected on, so their neighbours' counts and shares take in part of that weight.", "The d shell of Ce is wide enough to take in part of the neighbours' states, so its weight in the filled states can be too high.", "These states are calculated without spin–orbit coupling, which would split Ce 4f and Rb 4p.", "The remaining notes are on the crystal's structure and ground state.", "The gap in r²SCAN is typically 20 to 30% too narrow, by our tests."], "values": {"filled_shells": {"Rb 4p": {"electrons_per_atom": 5.9, "centre_eV": -11.37, "lower_mark_eV": -12.1, "upper_mark_eV": -10.8}, "Ce 5d": {"electrons_per_atom": 1.7, "centre_eV": -2.3, "lower_mark_eV": -8.3, "upper_mark_eV": -0.4}, "Ce 4f": {"electrons_per_atom": 1.0, "centre_eV": -0.7, "lower_mark_eV": -2.3, "upper_mark_eV": -0.1}, "O 2p": {"electrons_per_atom": 4.9, "centre_eV": -2.39, "lower_mark_eV": -2.9, "upper_mark_eV": -1.2}, "N 2p": {"electrons_per_atom": 4.0, "centre_eV": -0.65, "lower_mark_eV": -2.0, "upper_mark_eV": -0.1}}, "shares_within_0.3_eV_of_the_valence_band_top_percent": {"N 2p": 65, "Ce 4f": 14, "O 2p": 7, "Ce 5d": 6, "the rest": 8}, "shares_within_0.3_eV_of_the_conduction_band_bottom_percent": {"Ce 4f": 98, "Ce 5d": 1, "the rest": 1}, "shares_of_the_highest_filled_state_percent": {"N 2p": 72, "Ce 4f": 7, "O 2p": 4, "Ce 5d": 4, "the rest": 12}, "shares_of_the_lowest_empty_state_percent": {"Ce 4f": 97, "the rest": 3}}, "structure": {"cell": {"a": 3.604, "c": 20.038}, "sites": [["Rb", "3a", 0, 0, 0], ["Ce", "3a", 0, 0, 0.1701], ["O", "3a", 0, 0, 0.7773], ["N", "3a", 0, 0, 0.5547]], "relaxed_in": "r²SCAN", "starting_structure": "a calculated one from the Alexandria database"}, "ground_state": {"method": "r²SCAN", "program": "our DFT code", "energy_above_hull_meV_per_atom": 14, "magnetic_order": "none"}, "notes_on_the_results": {"notes": ["The highest energy at which Rb 4p holds most of the states is −10.84 eV, and the next band begins 0.05 eV above that."]}, "run_times": {"this_property": ["Our DFT code, r²SCAN single point with density of states (4 atoms, 8×8×8 k-mesh, 18×18×18 k-mesh for the density of states): 2.0 min on 4 vCPUs (Intel Xeon)."]}}